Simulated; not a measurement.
{"formula": "Ti3SiC2", "space_group": "P6_3/mmc", "property": "vacancy", "of": {"defect": "C vacancy", "charge": 0}, "method": {"name": "r²SCAN supercell, relaxed in a fixed cell", "program": "dft", "known_error": "In 25 pure metals the vacancy's energy was 0.3 eV from the measured one on average and up to 1.1 eV off; no alloy or metallic compound was checked, and of magnetic compounds only two oxides, whose O vacancies were 0.3 and 0.9 eV too high."}, "notes": ["It is in a supercell of 108 atoms that repeats every 9.2 Å.", "In the compound the chemical potential of C is at most its element's, and wherever it is lower, the vacancy costs less by as much."], "values": {"formation_energy_with_its_atom_put_in_its_element_eV": 2.61, "the_same_with_no_atom_moved_eV": 2.93, "element_as": "graphite (space group P6_3/mmc)", "change_of_net_moment_muB": 0.0}, "structure": {"cell": {"a": 3.067, "c": 17.68}, "sites": [["Ti", "2a", 0, 0, 0], ["Ti", "4f", "1/3", "2/3", 0.1349], ["Si", "2b", 0, 0, 0.25], ["C", "4f", "1/3", "2/3", 0.5725]], "relaxed_in": "r²SCAN", "starting_structure": "a measured one from the Crystallography Open Database"}, "ground_state": {"method": "r²SCAN", "program": "dft", "energy_above_hull_meV_per_atom": 0, "magnetic_order": "none"}, "notes_on_the_results": {"notes": ["Relaxing moves the nearest atoms: 6 Ti by 0.07 Å outwards on average.", "A learned potential (PET-OMat) gave DFT its first guess, and found no other low minimum by pushing the atoms around this vacancy."]}, "run_times": {"this_property": ["The learned potential PET-OMat, relaxations of a supercell with a vacancy (107 atoms, 1 defect position): 44 s on 16 vCPUs (AMD EPYC).", "r²SCAN relaxation in a fixed cell, 2 runs (18 k-points, 4 steps): 7.4 min (107 atoms) and 11 min (108 atoms) on 16 vCPUs (Intel Xeon).", "r²SCAN single point, 5 runs: from 4 s (12 atoms, 1,764 k-points) to 15 min (107 atoms, 196 k-points) on 16 vCPUs, summing to 29 min.", "r²SCAN single point (12 atoms, 162 k-points): 9 s on 4 vCPUs (Intel Xeon).", "Together these used 13 vCPU-hours.", "Its runs, timed or not, include those on the perfect crystal, but not any shared ones behind its element's energy."]}}